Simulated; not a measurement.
{"formula": "CoMoF6", "space_group": "R-3", "property": "electric field gradients and quadrupole couplings", "method": {"name": "r²SCAN+U (U = 2.3 eV on Co and 2.7 eV on Mo)", "program": "dft", "known_error": "In our tests on 74 crystals, none a known magnet or with a U, 83 quadrupole couplings lay typically 10% from the measured ones, but small ones can be far off, and in four salts with nearly degenerate d orbitals Fe's Mössbauer splittings were mostly 1.6 to 3 times too large."}, "notes": ["The gradients are for atoms at rest. Vzz is the tensor's principal value of largest size. A coupling is the size of eQVzz/h, for the isotope's tabulated quadrupole moment Q (Stone, IAEA, INDC(NDS)-0833, 2021).", "The gradients are those of the magnetic state, whose order, uneven filling of the orbitals or slight distortion can give a site a gradient or an asymmetry that the structure's symmetry forbids. Where it makes a site's atoms differ, the largest is given. An NQR line leaves out the hyperfine field of that order, which would split it.", "The remaining notes are on the crystal's structure and ground state.", "The gap in r²SCAN+U may be too narrow, but a U on Mo or W can also open a gap in a crystal that is really a metal.", "r²SCAN+U can choose the wrong magnetic order, or give one to a crystal that really has none."], "caution": "The crystal's structure or ground state is in some doubt; see the notes after the results.", "structure": {"cell": {"a": 5.131, "c": 14.027}, "sites": [["Co", "3a", 0, 0, 0], ["Mo", "3b", 0, 0, 0.5], ["F", "18f", 0.0103, 0.3758, 0.2501]], "relaxed_in": "r²SCAN+U (U = 2.3 eV on Co and 2.7 eV on Mo)", "starting_structure": "a guess, made by putting other elements into another crystal's structure, and relaxing or resizing it with learned potentials"}, "values": {"sites": {"Co": {"Vzz_1e21_V_per_m2": 9.4, "asymmetry": 0.0, "Vzz_axis": "along c", "isotope": "59Co", "quadrupole_coupling_size_MHz": 95.4, "highest_NQR_line_MHz": 20.4}, "Mo": {"Vzz_1e21_V_per_m2": 17.4, "asymmetry": 0.0, "isotope": "95Mo", "quadrupole_coupling_size_MHz": 9.23, "highest_NQR_line_MHz": 2.77}, "F": {"Vzz_1e21_V_per_m2": 10.4, "asymmetry": 0.16}}}, "ground_state": {"method": "r²SCAN+U", "program": "dft", "energy_above_hull_meV_per_atom": 0, "magnetic_order": "ferrimagnetic", "kind_of_order_is_decided_in_this_method": false}, "notes_on_the_results": {"notes": ["By Löwdin's projections, Co's d orbitals hold 7.16 electrons, and dxy + dx²−y² − (dxz + dyz)/2 − dz² is +0.36, with z along the axis of Vzz. These counts move charge from anions to cations, so they compare only between sites with like neighbours, and to about 0.03 electron. A positive imbalance makes Vzz more positive, but uneven p orbitals, which aren't counted, often outweigh it.", "The remaining notes are on the crystal's structure and ground state.", "The magnetic order is undecided, since a last start reached a state below the one that is given, and no other orders were tried there.", "Relaxed from bonds that are long and short in turn from ion to ion, which the starting structure's symmetry forbids, the crystal reaches a state with opposed spins that lies 6.7 meV per Co or Mo atom below the state that is given, with a gap of about 1.7 eV. That shifts atoms by up to 0.05 Å, and the gain includes any tilts or other moves that come with it. So it would distort, and the values are the undistorted crystal's.", "The electrons with a U may settle in several states, and this is the lowest that a search found in this cell."]}, "run_times": {"this_property": ["r²SCAN+U single point with electric field gradients (8 atoms, 432 k-points, spin-polarised): 30 s on 4 vCPUs (AMD EPYC).", "r²SCAN+U single point (8 atoms, 432 k-points, spin-polarised): 43 s on 4 vCPUs (AMD EPYC).", "Together these used 4.9 vCPU-minutes."]}}